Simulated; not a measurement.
{"formula": "K2Cu2MgSe4", "space_group": "C2/m", "property": "Bader charges", "method": {"name": "r²SCAN, with Bader's analysis of the density", "program": "our DFT code", "known_error": "In our tests on over 100 crystals, our DFT code's and VASP's mean charges of an element differed by 0.01 e in the median, and by about 0.3 e at most, in perchlorates, where our DFT code's match a calculation with all the electrons."}, "notes": ["Sites are numbered by element in the order of the structure's list, and are given only where an element's atoms differ by 0.05 e or more.", "A Bader charge is not an oxidation state: in a salt it's usually smaller, and in an alloy it also counts how the atoms share the space.", "Our own script averages the atoms' charges, and gives any maximum of the density on a bond between two like atoms of a non-metal or metalloid to those atoms.", "Electrons between the atoms, as in an electride, count as an atom's unless the density has a maximum there."], "values": {"mean_charges_e": {"K": 0.8, "Cu": 0.46, "Mg": 1.68, "Se": -1.05}, "charges_of_unlike_sites_e": {"Se1": -0.87, "Se2": -1.23}, "mean_basin_volumes_Å3": {"K": 21.1, "Cu": 13.5, "Mg": 6.2, "Se": 34.3}}, "structure": {"cell": {"a": 14.991, "b": 3.827, "c": 7.827, "beta": 108.79}, "sites": [["K", "4i", 0.126, 0, 0.5453], ["Cu", "4i", 0.3194, 0, 0.0175], ["Mg", "2a", 0, 0, 0], ["Se", "4i", 0.2039, 0, 0.1808], ["Se", "4i", 0.477, 0, 0.2242]], "relaxed_in": "r²SCAN", "starting_structure": "a calculated one from the Alexandria database"}, "ground_state": {"method": "r²SCAN", "program": "our DFT code", "energy_above_hull_meV_per_atom": 64, "magnetic_order": "none"}, "run_times": {"this_property": ["Our DFT code, r²SCAN single point with Bader charges (9 atoms, 480 k-points): 23 s on 16 vCPUs (Intel Xeon)."]}}